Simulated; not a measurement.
{"what": "Decomposition of Ru(CH2CHCHCH2)(PhEt) in the gas", "formula": "RuC12H16", "abbreviations": {"PhEt": "ethylbenzene, C8H10"}, "about": "The first step by which one uncharged molecule falls into two, in the gas, which competes with atomic layer deposition. Routes of several steps, chains of radicals, reactions between molecules and those on surfaces weren't searched, and any of them can be far faster. The molecule is a precursor, a co-reactant or a possible by-product of a cycle that deposits a conductor, and may never have been made. Formulas show which atoms are joined, and no multiple bonds.", "method": {"program": "The DFT code, in Gaussian basis sets, with all electrons and scalar relativity (X2C), but for the values that are marked as in plane waves.", "search": "The learned potential OrbMol-v2 searched each species' shapes, conformers and spins. It also ranked the breaking of every bond outside a ring, and the usual eliminations, in which an atom or group moves through a ring of up to six to another that then leaves. It sought the saddles of up to six with low products. DFT followed the loss of each ligand from a metal, and what the potential found likeliest of the rest. Retro-ene steps, those that break two bonds of a ring, and most within one alkyl group weren't searched.", "structures": "The lowest few forms of each low spin, and the saddles, were relaxed in PBE0-D3(BJ), which also gave the harmonic vibrations. That used x2c-TZVPPall on C and H, and the energies' basis on other atoms.", "energies": "Single points on those structures, each with a search for lower electronic states, in x2c-TZVPPall (quadruple zeta from K on) with added diffuse functions, and with no counterpoise correction. Open shells are unrestricted, and so is a singlet where that lowers it. Each species has the spin that is lowest in ωB97M-V, which is the main method, and a saddle has the molecule's. ωB97M(2) is a double hybrid, which can fail badly for a partly filled d shell.", "CCSD(T)": "On restricted Hartree–Fock orbitals, in x2c-TZVPPall, plus MP2's change on going to x2c-QZVPPall with added diffuse functions. Hf to Hg instead have cc-pwCVTZ-PP and cc-pwCVQZ-PP, with core potentials. The valence is correlated, with any shells just under it. It isn't extrapolated to a complete basis.", "plane_waves": "Four functionals that are used on metals' surfaces are shown for comparison, and enter no rate. They are PAW single points on the same structures and spins, with 10 Å or more between periodic images, and cutoffs centred on 510 or 570 eV. RPBE has no dispersion, and optB88-vdW is close kin to rev-vdW-DF2, so their agreement shows little.", "thermal_terms": "An ideal gas of rigid rotors with unscaled harmonic vibrations, in one conformer. The entropy of modes under about 100 cm⁻¹ is damped by Grimme's formula. All the methods share these terms, and the spin–orbit shift.", "charges_and_bond_orders": "Intrinsic charges come from the DFT code's own form of intrinsic atomic orbitals, and bond orders are Wiberg–Mayer indices in similar orbitals.", "rates": "A channel with a saddle has transition-state theory's rate, with no tunnelling. One without is a rough ceiling, as no path was calculated: the equilibrium constant, times the rate at which its products would rejoin at every collision of hard spheres 5 Å across. That ceiling and kT/h cap every channel. A barrier to rejoining, a change of spin or the need to line up can make the real rate lower by powers of ten. Each is then slowed to 100 Pa of N2 by Lindemann and Hinshelwood's formula, with strong collisions and harmonic states. They're forward rates alone, and an error of 10 kJ/mol changes one 8-fold at 300 °C. The shared entropies' error can be tenfold too, and isn't in the spread."}, "check_against_measurements": "On 25 measured binding enthalpies of neutral ligands (mostly CO on transition metals, and amines and ethers on group 13), ωB97M-V is off by a mean of 13 kJ/mol (12%), and misses the marks that were set beforehand. Those had too few cases like this molecule's fastest channel to check it. Against 5 measured rates of silanes' and aluminium alkyls' eliminations at high pressure, the rates were off by a mean factor of 18.1 in ωB97M-V, 19.8 in PBE0-D3(BJ) and 86.0 in r²SCAN-D4. As free-energy barriers, in ωB97M-V, 8 differences between them of over 0.2 eV (0.68 on average) were 29% off, and 100% had the right sign. So ωB97M-V missed our pass mark (tenfold, with differences under 50% off and 85% right in sign). No transition metal's rate was checked, nor the slowing at low pressure.", "searched": {"starts_of_the_molecule": 42, "channels_ranked_by_the_learned_potential": 11, "saddles_sought": 0, "saddles_that_it_found": 0}, "doubts": ["Some of these results are doubtful; see the notes after them."], "channels": [{"reaction": "Ru(CH2CHCHCH2)(PhEt) → Ru(CH2CHCHCH2) + PhEt", "how": "a ligand leaves the metal", "products_less_the_molecule": {"enthalpy_at_298_K_kJ_per_mol": {"ωB97M-V": 302.2, "PBE0-D3(BJ)": 302.2, "r²SCAN-D4": 311.4, "ωB97M(2)": 360.4, "CCSD(T)": 338.0}, "agreement": "They agree on its sign, and span 58 kJ/mol, or 19% of ωB97M-V's.", "the_same_in_plane_waves": {"rev-vdW-DF2": 308.5, "r²SCAN+rVV10": 322.6, "optB88-vdW": 294.8, "RPBE": 228.7}, "spin–orbit_shift_within_those_kJ_per_mol (self-consistent two-component PBE0's)": -0.5, "PBE0-D3(BJ)_entropy_at_298_K_and_1_bar_J_per_mol_K": 197}, "ceiling_on_the_forward_rate_at_300_°C": {"log10_per_s_in_100_Pa_of_N2": {"ωB97M-V": -7.5, "PBE0-D3(BJ)": -7.5, "r²SCAN-D4": -8.4, "ωB97M(2)": -12.8, "CCSD(T)": -10.8}, "in_ωB97M-V": {"at_high_pressure": {"log10_per_s": -7.5, "Arrhenius_energy_kJ_per_mol": 299, "log10_of_the_prefactor_per_s": 19.8}, "log10_of_the_share_of_10_Pa_of_this_reactant_that_this_step_alone_would_split_at_equilibrium": -6.6}}}, {"reaction": "Ru(CH2CHCHCH2)(PhEt) → Ru(PhEt) + CH2CHCHCH2", "how": "a ligand leaves the metal", "products_less_the_molecule": {"enthalpy_at_298_K_kJ_per_mol": {"ωB97M-V": 338.8, "PBE0-D3(BJ)": 348.3, "r²SCAN-D4": 362.1, "ωB97M(2)": 400.3, "CCSD(T)": 376.1}, "agreement": "They agree on its sign, and span 61 kJ/mol, or 18% of ωB97M-V's.", "the_same_in_plane_waves": {"rev-vdW-DF2": 372.2, "r²SCAN+rVV10": 371.1, "optB88-vdW": 357.4, "RPBE": 294.2}, "spin–orbit_shift_within_those_kJ_per_mol (self-consistent two-component PBE0's)": -0.5, "PBE0-D3(BJ)_entropy_at_298_K_and_1_bar_J_per_mol_K": 212}, "spin": "Reaching the products' lowest spins needs a change of spin, whose crossing wasn't calculated.", "ceiling_on_the_forward_rate_at_300_°C": {"log10_per_s_in_100_Pa_of_N2": {"ωB97M-V": -10.0, "PBE0-D3(BJ)": -10.8, "r²SCAN-D4": -12.1, "ωB97M(2)": -15.6, "CCSD(T)": -13.3}, "in_ωB97M-V": {"at_high_pressure": {"log10_per_s": -10.0, "Arrhenius_energy_kJ_per_mol": 337, "log10_of_the_prefactor_per_s": 20.8}, "log10_of_the_share_of_10_Pa_of_this_reactant_that_this_step_alone_would_split_at_equilibrium": -7.8}}}], "these_channels_together": {"conditions": "10 Pa of the vapour in 100 Pa of N2. In ωB97M-V at 300 °C the fastest is Ru(CH2CHCHCH2)(PhEt) → Ru(CH2CHCHCH2) + PhEt, which has only a ceiling. It's for single molecules, with no oligomer counted.", "fastest_of_them_at_300_°C": "the same in every method", "log10_of_the_ceiling_on_the_forward_rate_per_s": {"100 °C": {"ωB97M-V": -22.2, "PBE0-D3(BJ)": -22.2, "r²SCAN-D4": -23.5, "ωB97M(2)": -30.4, "CCSD(T)": -27.2}, "200 °C": {"ωB97M-V": -13.3, "PBE0-D3(BJ)": -13.3, "r²SCAN-D4": -14.3, "ωB97M(2)": -19.7, "CCSD(T)": -17.3}, "300 °C": {"ωB97M-V": -7.5, "PBE0-D3(BJ)": -7.5, "r²SCAN-D4": -8.4, "ωB97M(2)": -12.8, "CCSD(T)": -10.8}, "400 °C": {"ωB97M-V": -3.5, "PBE0-D3(BJ)": -3.5, "r²SCAN-D4": -4.2, "ωB97M(2)": -8.0, "CCSD(T)": -6.3}}, "spread_across_methods_in_powers_of_ten": {"100 °C": 8.1, "200 °C": 6.4, "300 °C": 5.3, "400 °C": 4.5}, "°C_at_which_the_ceiling_on_the_forward_rate_reaches_0.01_per_s": {"ωB97M-V": 445, "PBE0-D3(BJ)": 445, "r²SCAN-D4": 470, "ωB97M(2)": 585, "CCSD(T)": 530}, "°C_at_which_Ru(CH2CHCHCH2)(PhEt) → Ru(CH2CHCHCH2) + PhEt_alone_would_split_1%_of_10_Pa_of_its_reactant_at_equilibrium": {"ωB97M-V": 590, "PBE0-D3(BJ)": 590, "r²SCAN-D4": 615, "ωB97M(2)": 755, "CCSD(T)": 695}}, "species": [{"species": "Ru(CH2CHCHCH2)(PhEt)", "spin_in_ωB97M-V": "singlet", "spins_relaxed_in_DFT": ["singlet"], "in_PBE0-D3(BJ)": {"ligands": [{"ligand": "CH2CHCHCH2", "count": 1, "distances_Å": {"Ru–C": [2.121, 2.123, 2.146, 2.151]}, "summed_bond_order": 2.01, "intrinsic_charge_e": -0.44}, {"ligand": "PhEt", "count": 1, "distances_Å": {"Ru–C": [2.186, 2.196, 2.202, 2.205, 2.215, 2.222]}, "summed_bond_order": 1.85, "intrinsic_charge_e": -0.16}], "centre's_charge_e": {"intrinsic": 0.61, "Bader": 0.64}, "dipole_moment_D": 2.28, "highest_filled_level_eV": -5.34, "orbital_gap_eV": 5.08, "zero_point_energy_kJ_per_mol": 649.3, "entropy_at_298_K_J_per_mol_K": 460, "atoms_Å": "Ru 0.000 0.000 0.000; C 1.872 1.049 -0.011; H 2.785 0.471 -0.111; H 1.838 1.921 -0.656; C 1.278 1.102 1.285; H 1.726 0.645 2.160; C -0.033 1.639 1.349; H -0.599 1.593 2.272; C -0.601 2.062 0.111; H -1.662 2.290 0.107; H -0.021 2.682 -0.566; C 1.799 -3.343 -2.708; H 2.723 -3.520 -3.259; H 0.969 -3.383 -3.416; H 1.667 -4.161 -1.997; C 1.840 -1.998 -1.991; H 1.996 -1.192 -2.711; H 2.686 -1.969 -1.301; C 0.575 -1.736 -1.232; C -0.510 -1.067 -1.857; H -0.414 -0.718 -2.876; C -1.695 -0.826 -1.126; H -2.497 -0.263 -1.585; C -1.825 -1.251 0.211; H -2.723 -1.024 0.768; C -0.728 -1.880 0.845; H -0.795 -2.167 1.887; C 0.444 -2.167 0.107; H 1.286 -2.645 0.593"}}, {"species": "Ru(CH2CHCHCH2)", "spin_in_ωB97M-V": "singlet", "spins_relaxed_in_DFT": ["singlet", "triplet"], "other_low_spins'_electronic_energies_over_it_kJ_per_mol": {"triplet": {"ωB97M-V": 42.1, "PBE0-D3(BJ)": 36.3, "r²SCAN-D4": 34.4, "ωB97M(2)": 61.2}}, "in_PBE0-D3(BJ)": {"ligands": [{"ligand": "CH2CHCHCH2", "count": 1, "distances_Å": {"Ru–C": [2.037, 2.037, 2.056, 2.056]}, "summed_bond_order": 2.8, "intrinsic_charge_e": -0.29}], "centre's_charge_e": {"intrinsic": 0.29, "Bader": 0.37}, "atoms_Å": "Ru 0.000 0.000 0.000; C 1.601 0.422 1.219; H 1.926 -0.330 1.937; H 2.432 0.880 0.685; C 0.449 1.192 1.590; H -0.044 1.089 2.552; C -0.189 1.950 0.560; H -1.153 2.408 0.759; C 0.380 1.874 -0.756; H -0.242 2.249 -1.568; H 1.440 2.059 -0.918"}}, {"species": "PhEt", "spin_in_ωB97M-V": "singlet", "in_PBE0-D3(BJ)": {"bond_lengths_Å": {"C–H": [1.08, 1.09], "C–C": [1.39, 1.5, 1.52]}, "atoms_Å": "C 0.000 0.000 0.000; H 0.181 -0.827 0.689; H 0.218 0.933 0.523; H -1.062 -0.009 -0.252; C 0.856 -0.142 -1.254; H 1.914 -0.106 -0.979; H 0.676 0.709 -1.917; C 0.576 -1.418 -1.992; C -0.412 -1.474 -2.971; H -0.956 -0.571 -3.228; C -0.705 -2.662 -3.622; H -1.475 -2.683 -4.385; C -0.012 -3.820 -3.303; H -0.237 -4.748 -3.813; C 0.976 -3.778 -2.331; H 1.528 -4.676 -2.079; C 1.265 -2.587 -1.684; H 2.042 -2.560 -0.927"}}, {"species": "Ru(PhEt)", "spin_in_ωB97M-V": "triplet", "spins_relaxed_in_DFT": ["singlet", "triplet", "quintet"], "other_low_spins'_electronic_energies_over_it_kJ_per_mol": {"broken-symmetry singlet": {"ωB97M-V": 30.1, "PBE0-D3(BJ)": 33.8, "r²SCAN-D4": 32.5, "ωB97M(2)": 28.7}}, "in_PBE0-D3(BJ)": {"ligands": [{"ligand": "PhEt", "count": 1, "distances_Å": {"Ru–C": [2.215, 2.215, 2.223, 2.227, 2.227, 2.24]}, "summed_bond_order": 2.14, "intrinsic_charge_e": -0.39}], "centre's_charge_e": {"intrinsic": 0.39, "Bader": 0.34}, "atoms_Å": "Ru 0.000 0.000 0.000; C 1.141 0.531 -4.531; H 2.195 0.750 -4.350; H 1.063 -0.528 -4.785; H 0.817 1.111 -5.397; C 0.299 0.858 -3.302; H 0.371 1.925 -3.078; H -0.754 0.652 -3.511; C 0.727 0.070 -2.099; C 0.180 -1.218 -1.842; H -0.598 -1.603 -2.490; C 0.638 -1.998 -0.749; H 0.207 -2.974 -0.564; C 1.659 -1.501 0.099; H 2.009 -2.094 0.933; C 2.211 -0.219 -0.145; H 2.987 0.168 0.503; C 1.750 0.557 -1.239; H 2.178 1.535 -1.424"}}, {"species": "CH2CHCHCH2", "spin_in_ωB97M-V": "singlet", "in_PBE0-D3(BJ)": {"bond_lengths_Å": {"C–H": [1.08, 1.09], "C–C": [1.33, 1.45]}, "atoms_Å": "C 0.000 0.000 0.000; H -0.513 0.907 0.292; H 0.937 0.111 -0.536; C -0.493 -1.204 0.284; H -1.434 -1.285 0.823; C 0.150 -2.450 -0.082; H 1.091 -2.369 -0.620; C -0.343 -3.654 0.203; H -1.278 -3.766 0.740; H 0.170 -4.561 -0.090"}}], "relaxed_again_in_plane_waves": {"method": "From the same search, relaxed in rev-vdW-DF2 with the spin held, and with vibrations by finite differences. Its entropy is harmonic, at 1 bar, with softer modes raised to 50 cm⁻¹.", "species": [{"species": "Ru(CH2CHCHCH2)(PhEt)", "in_rev-vdW-DF2": {"spin": "singlet", "entropy_at_298_K_J_per_mol_K": 469, "wavenumbers_cm⁻¹_(imaginary_as_negative)": "22 60 86 141 169 207 238 302 312 357 376 381 390 411 435 471 478 488 559 610 658 667 753 757 762 772 786 816 844 864 878 891 908 914 923 938 951 976 991 1002 1021 1037 1045 1062 1121 1127 1149 1176 1185 1224 1290 1301 1351 1361 1380 1396 1418 1431 1441 1446 1448 1457 1459 1475 1497 2942 2946 2978 3003 3008 3013 3015 3047 3060 3070 3077 3080 3082 3084 3096 3101"}}]}, "notes_on_the_results": {"doubts": ["ωB97M-V's energy of Ru(CH2CHCHCH2)(PhEt) → Ru(CH2CHCHCH2) + PhEt is 36 kJ/mol below CCSD(T)'s 345 (both electronic), so the main value is unsure.", "The energy of Ru(CH2CHCHCH2)(PhEt) → Ru(CH2CHCHCH2) + PhEt by ωB97M(2) lies 49 kJ/mol outside the other functionals' 309 to 318 (all electronic). Either side may be wrong.", "ωB97M-V's energy of Ru(CH2CHCHCH2)(PhEt) → Ru(PhEt) + CH2CHCHCH2 is 37 kJ/mol below CCSD(T)'s 383 (both electronic), so the main value is unsure.", "The energy of Ru(CH2CHCHCH2)(PhEt) → Ru(PhEt) + CH2CHCHCH2 by ωB97M(2) lies 38 kJ/mol outside the other functionals' 346 to 369 (all electronic). Either side may be wrong."]}, "run_times": ["search over shapes, conformers and spins, with the learned potential OrbMol-v2 (29 atoms): 208 s on 16 vCPUs (AMD EPYC).", "rev-vdW-DF2 relaxations and vibrations in plane waves, in the DFT code (29 atoms): 2,258 s on 16 vCPUs (AMD EPYC).", "single points in four functionals in plane waves, in the DFT code, 2 runs (29 atoms): 87 to 105 s each on 16 vCPUs (AMD EPYC).", "PBE0-D3(BJ) relaxations and vibrations, in the DFT code (29 atoms): 383 s on 16 vCPUs (AMD EPYC).", "single points in four functionals, with PBE0's charges and bond orders, in the DFT code (29 atoms): 252 s on 16 vCPUs (AMD EPYC).", "survey of the ways to fall apart, with the learned potential OrbMol-v2 (29 atoms): 98 s on 16 vCPUs (AMD EPYC).", "PBE0 single points without and with spin–orbit coupling, in the DFT code, 2 runs (19 to 29 atoms): 29 to 190 s each on 8 vCPUs (AMD EPYC).", "CCSD(T) in a triple-zeta basis, and MP2 in a quadruple-zeta one, in the DFT code, 2 runs (19 to 29 atoms): 74 to 141 s each on one H200.", "search over shapes, conformers and spins, with the learned potential OrbMol-v2, 4 runs (10 to 19 atoms): 17 to 174 s each on 4 vCPUs (AMD EPYC, Intel Xeon).", "PBE0-D3(BJ) relaxations and vibrations, in the DFT code, 2 runs (10 to 11 atoms): 16 to 466 s each on 4 vCPUs (AMD EPYC).", "single points in four functionals, with PBE0's charges and bond orders, in the DFT code, 3 runs (10 to 11 atoms): 21 to 663 s each on 4 vCPUs (AMD EPYC).", "PBE0 single points without and with spin–orbit coupling, in the DFT code, 3 runs (10 to 18 atoms): 5 to 31 s each on 4 vCPUs (AMD EPYC).", "CCSD(T) in a triple-zeta basis, and MP2 in a quadruple-zeta one, in the DFT code, 2 runs (11 to 18 atoms): 44 to 145 s each on 16 vCPUs (AMD EPYC).", "single points in four functionals in plane waves, in the DFT code, 4 runs (10 to 19 atoms): 114 to 208 s each on 8 vCPUs (AMD EPYC).", "PBE0-D3(BJ) relaxations and vibrations, in the DFT code, 2 runs (18 to 19 atoms): 37 to 2,071 s each on 8 vCPUs (AMD EPYC).", "single points in four functionals, with PBE0's charges and bond orders, in the DFT code, 3 runs (18 to 19 atoms): 42 to 963 s each on 8 vCPUs (AMD EPYC).", "CCSD(T) in a triple-zeta basis, and MP2 in a quadruple-zeta one, in the DFT code (10 atoms): 15 s on 8 vCPUs (AMD EPYC)."]}